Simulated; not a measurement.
{"property": "binding energies and charge levels of a defect pair", "host": "α-Al₂O₃", "formula": "Al2O3", "space_group": "R-3c", "defect": "C on a site of Al next to Mg on a site of Al", "symbol": "C_Al–Mg_Al", "method": "The defects' values and the gaps are calculated by DFT, and not measured. The main ones are the hybrid HSE06's, with PBE0's and r²SCAN's beside them where those were obtained. The program is the DFT code, a plane-wave PAW code, at 420 eV, with one mean-value k-point in each supercell. In every functional the cell is held at r²SCAN's lattice, and the host's sites and the distances between them are r²SCAN's. At each charge r²SCAN relaxed many starts in the small cell (sites, bonds made or broken, spins and random moves), and the best of those in the main cell. HSE06 then relaxed the best few at the charges that might be stable, with further starts where a carrier might settle on one atom. PBE0, whose gap is wider, relaxed HSE06's lowest states again. Charged cells have Kumagai and Oba's correction (Phys. Rev. B 89, 195205), by our own code, with the static permittivity. Band edges are the perfect crystal's in the same functional, a hybrid's from a coarse mesh plus r²SCAN's change to a fine one, and they aren't shifted to the measured gap. As a check of the size, r²SCAN's lowest structures were relaxed again in the large cell. There is no spin–orbit coupling, dispersion term or vibrational energy. Each run's spin is collinear and fixed. Open shells with no net spin were tried only on dangling bonds in a covalent crystal, or where some moments had turned over by themselves. Holes on separate anions were mostly tried only with parallel spins, so their net spin is undecided.", "known_error": "Against 60 measured levels of pairs, most of them in Si and none a deep one in an oxide, this method's HSE06 missed by 0.09 eV on average and by at most 0.42, so close levels or spins may be in the wrong order, and 14 of the 60 came out metastable or at or beyond a band's edge. Against 18 measured binding energies HSE06 missed by 0.21 eV on average and by at most 0.74, nearly always binding too strongly. Other functionals' values weren't checked against measurements. Levels in wide-gap oxides and nitrides are probably less sure, since they move with the share of exact exchange. The large cell moved about 95% of r²SCAN's levels and bindings by 0.09 eV or less, though it tends to move a layered host's further. Searching 61 defects again, with three times the random moves, found a lower state in HSE06 for 5 of them, by 0.2 to 0.5 eV, and at 7 of 183 stable charges.", "definitions": "The two parts are nearest neighbours of their kinds of site, except where an atom has left its site and joins them, and an interstitial lies beside its partner or on an atom beside it. A binding energy is the separate parts' energy less the pair's, so it's positive where they attract. At a fixed charge the parts share it in the cheapest way that their counted states allow, which may leave a hole (h⁺) or an electron (e⁻) to the crystal. At a given Fermi level each has its own stable charge, and electrons come and go at that level. A neutral defect is the lowest of its neutral state and its charged ones with their carriers given to the crystal, at the band's edge or self-trapped. Each charge has the lowest sites, shape and spin that were found for it, so a level may join states on unlike sites. Levels are thermodynamic. Stable charges, structures and unlabelled values are HSE06's. A level at or just beyond an edge is of a localised state, and may lie inside the real gap, above all where HSE06's is too narrow. Another functional's values are for the same charges, from its own valence band, and may lie outside its own gap. They're left out where no such state was obtained in it, or its lowest isn't counted. A state isn't counted if a carrier has over 30% of its weight spread on the far half of the atoms, so shallow, hydrogen-like levels are missing, and such a donor or acceptor shows as charged across the gap. Nor is one in which the host breaks down at an extreme charge, by joining its anions with more holes than the parts bring or by further atoms leaving their sites, though most that have a milder charge's shape do count, as do most pairs with v_O at +2. Such states weren't searched in full. A state's energy is its cell's less the perfect cell's, with its electrons exchanged at the valence band's top and no reservoir for its atoms. Its nearest atoms are in Å from its middle. An atom's moment is the spin in its share of the cell, which can be a neighbour's dangling bond's. A small v is a vacancy.", "notes_with_values_in_HSE06_unless_they_name_another_method": ["Some of these results are doubtful; see the notes after them."], "band_gap_eV": {"HSE06": 8.11, "PBE0": 8.86, "r2SCAN": 7.14}, "binding_energies": {"at_fixed_charge": [{"reaction": "C_Al(+2) + Mg_Al(+1) → C_Al–Mg_Al(+3)", "binding_eV": {"HSE06": 0.88, "PBE0": 0.87}}, {"reaction": "C_Al(+2) + Mg_Al(0) → C_Al–Mg_Al(+2)", "binding_eV": {"HSE06": 1.08, "PBE0": 1.08, "r2SCAN": 0.92, "r2SCAN_in_the_large_cell": 0.91}}, {"reaction": "C_Al(+1) + Mg_Al(0) → C_Al–Mg_Al(+1)", "binding_eV": {"HSE06": 1.11, "PBE0": 1.12, "r2SCAN": 0.95, "r2SCAN_in_the_large_cell": 0.99}}, {"reaction": "C_Al(+1) + Mg_Al(-1) → C_Al–Mg_Al(0)", "binding_eV": {"HSE06": 0.82, "PBE0": 0.82, "r2SCAN": 0.83, "r2SCAN_in_the_large_cell": 0.85}}, {"reaction": "C_Al(0) + Mg_Al(-1) → C_Al–Mg_Al(-1)", "binding_eV": {"HSE06": 0.36, "PBE0": 0.36, "r2SCAN": 0.36, "r2SCAN_in_the_large_cell": 0.37}}, {"reaction": "C_Al(-1) + Mg_Al(-1) → C_Al–Mg_Al(-2)", "binding_eV": {"HSE06": -0.06, "PBE0": -0.06, "r2SCAN": -0.05, "r2SCAN_in_the_large_cell": -0.05}}, {"reaction": "C_Al(-3) + Mg_Al(-1) → C_Al–Mg_Al(-4)", "binding_eV": {"HSE06": -0.78, "PBE0": -0.78, "r2SCAN": -0.83, "r2SCAN_in_the_large_cell": -0.81}}, {"reaction": "C_Al(-3) + Mg_Al(-1) + e⁻ → C_Al–Mg_Al(-5)", "doubt": "Undecided, since in HSE06 it would move by +1.3 eV with the rearranged states that aren't counted.", "binding_eV": {"HSE06": -0.45}}, {"reaction": "C_Al(-3) + Mg_Al(-1) + 2 e⁻ → C_Al–Mg_Al(-6)", "doubt": "Undecided, since in HSE06 it would move by +1.1 eV with the rearranged states that aren't counted.", "binding_eV": {"HSE06": -0.23}}], "by_fermi_level_in_HSE06": [{"fermi_level": "the valence band's top", "reaction": "C_Al(+3) + Mg_Al(+1) + e⁻ → C_Al–Mg_Al(+3)", "binding_eV": {"HSE06": 0.62}}, {"fermi_level": "mid-gap", "reaction": "C_Al(+1) + Mg_Al(-1) → C_Al–Mg_Al(0)", "binding_eV": {"HSE06": 0.82}}, {"fermi_level": "the conduction band's bottom", "reaction": "C_Al(-3) + Mg_Al(-1) + 2 e⁻ → C_Al–Mg_Al(-6)", "doubt": "Undecided, since in HSE06 it would move by +1.1 eV with the rearranged states that aren't counted.", "binding_eV": {"HSE06": -0.23}}], "between_neutral_defects_in_HSE06": {"binding_eV": {"HSE06": 4.88}, "with_their_carriers_in_the_crystal": []}}, "stable_charges_in_HSE06": [3, 2, 1, 0, -1, -2, -4, -5, -6], "charge_transition_levels": [{"transition": "(+3/+2)", "above_valence_band_eV": {"HSE06": 0.08, "PBE0": 0.45, "r2SCAN": -0.49, "r2SCAN_in_the_large_cell": -0.49}, "below_conduction_band_in_HSE06_eV": 8.03}, {"transition": "(+2/+1)", "above_valence_band_eV": {"HSE06": 0.57, "PBE0": 0.95, "r2SCAN": -0.04, "r2SCAN_in_the_large_cell": -0.05}, "below_conduction_band_in_HSE06_eV": 7.54}, {"transition": "(+1/0)", "above_valence_band_eV": {"HSE06": 0.98, "PBE0": 1.36, "r2SCAN": 0.33, "r2SCAN_in_the_large_cell": 0.34}, "below_conduction_band_in_HSE06_eV": 7.12}, {"transition": "(0/-1)", "above_valence_band_eV": {"HSE06": 5.2, "PBE0": 5.59, "r2SCAN": 4.25, "r2SCAN_in_the_large_cell": 4.24}, "below_conduction_band_in_HSE06_eV": 2.9}, {"transition": "(-1/-2)", "above_valence_band_eV": {"HSE06": 5.45, "PBE0": 5.85, "r2SCAN": 4.71, "r2SCAN_in_the_large_cell": 4.71}, "below_conduction_band_in_HSE06_eV": 2.66}, {"transition": "(-2/-4)", "above_valence_band_eV": {"HSE06": 6.45, "PBE0": 6.83, "r2SCAN": 5.59, "r2SCAN_in_the_large_cell": 5.59}, "below_conduction_band_in_HSE06_eV": 1.66}, {"transition": "(-4/-5)", "above_valence_band_eV": {"HSE06": 7.77, "PBE0": 8.16, "r2SCAN": 7.0, "r2SCAN_in_the_large_cell": 7.04}, "below_conduction_band_in_HSE06_eV": 0.33}, {"transition": "(-5/-6)", "above_valence_band_eV": {"HSE06": 7.89, "PBE0": 8.27, "r2SCAN": 7.2, "r2SCAN_in_the_large_cell": 7.16}, "below_conduction_band_in_HSE06_eV": 0.22}], "levels_of_metastable_charges_between": [{"transition": "(-2/-3)", "above_valence_band_eV": {"HSE06": 6.53, "r2SCAN": 5.58}, "below_conduction_band_in_HSE06_eV": 1.58}, {"transition": "(-3/-4)", "above_valence_band_eV": {"HSE06": 6.36, "r2SCAN": 5.6}, "below_conduction_band_in_HSE06_eV": 1.74}], "parts_alone": {"C_Al": {"stable_charges_in_HSE06": [3, 2, 1, 0, -1, -3], "charge_transition_levels": [{"transition": "(+3/+2)", "above_valence_band_eV": {"HSE06": 0.26, "PBE0": 0.63, "r2SCAN": -0.33, "r2SCAN_in_the_large_cell": -0.34}, "below_conduction_band_in_HSE06_eV": 7.85}, {"transition": "(+2/+1)", "above_valence_band_eV": {"HSE06": 0.6, "PBE0": 0.98, "r2SCAN": 0.0, "r2SCAN_in_the_large_cell": 0.03}, "below_conduction_band_in_HSE06_eV": 7.51}, {"transition": "(+1/0)", "above_valence_band_eV": {"HSE06": 4.75, "PBE0": 5.13, "r2SCAN": 3.79, "r2SCAN_in_the_large_cell": 3.77}, "below_conduction_band_in_HSE06_eV": 3.36}, {"transition": "(0/-1)", "above_valence_band_eV": {"HSE06": 5.03, "PBE0": 5.42, "r2SCAN": 4.3, "r2SCAN_in_the_large_cell": 4.29}, "below_conduction_band_in_HSE06_eV": 3.08}, {"transition": "(-1/-3)", "above_valence_band_eV": {"HSE06": 6.09, "PBE0": 6.47, "r2SCAN": 5.21, "r2SCAN_in_the_large_cell": 5.21}, "below_conduction_band_in_HSE06_eV": 2.02}], "levels_of_metastable_charges_between": [{"transition": "(-1/-2)", "above_valence_band_eV": {"HSE06": 6.22, "PBE0": 6.6, "r2SCAN": 5.25, "r2SCAN_in_the_large_cell": 5.25}, "below_conduction_band_in_HSE06_eV": 1.89}, {"transition": "(-2/-3)", "above_valence_band_eV": {"HSE06": 5.96, "PBE0": 6.34, "r2SCAN": 5.16, "r2SCAN_in_the_large_cell": 5.16}, "below_conduction_band_in_HSE06_eV": 2.15}]}, "Mg_Al": {"stable_charges_in_HSE06": [1, 0, -1], "charge_transition_levels": [{"transition": "(+1/0)", "above_valence_band_eV": {"HSE06": 0.28, "PBE0": 0.66}, "below_conduction_band_in_HSE06_eV": 7.82}, {"transition": "(0/-1)", "above_valence_band_eV": {"HSE06": 0.69, "PBE0": 1.06, "r2SCAN": 0.21, "r2SCAN_in_the_large_cell": 0.2}, "below_conduction_band_in_HSE06_eV": 7.42}]}}, "states": [{"method": "HSE06", "charge": 4, "stable_for_fermi_levels_eV": null, "net_spin_μB": 4, "structure": "One C lies 0.72 Å from a 6-fold site of Al, with 3 O at 1.27 to 1.30 Å. One Mg lies on a 6-fold site of Al, with 6 O at 1.93 to 2.34 Å. Those two atoms are 2.91 Å apart. Its largest moments, in μB, are 0.78 on O, 0.73 on O, 0.73 on O, 0.70 on O, 0.24 on O and 0.21 on O.", "energy_eV": {"HSE06": -1091.19}, "of_which_Kumagai_Oba_correction_eV": 2.278}, {"method": "HSE06", "charge": 3, "stable_for_fermi_levels_eV": [0.0, 0.08], "net_spin_μB": 3, "structure": "One C lies 0.72 Å from a 6-fold site of Al, with 3 O at 1.27 to 1.30 Å. One Mg lies on a 6-fold site of Al, with 6 O at 1.93 to 2.11 Å. Those two atoms are 2.97 Å apart. Its largest moments, in μB, are 0.77 on O, 0.71 on O, 0.70 on O, 0.24 on O and 0.23 on O.", "energy_eV": {"HSE06": -1091.668}, "of_which_Kumagai_Oba_correction_eV": 1.25, "nearest_atoms": ["C 1.23 -0.70 -0.45", "Mg -1.23 0.70 0.45", "O 0.60 0.40 -0.55", "O 0.59 -1.82 -0.43", "O 2.53 -0.70 -0.41", "O -2.21 2.16 -0.37", "O -1.92 -0.90 -0.40", "O -2.71 0.71 1.89", "O -0.43 1.98 1.86", "O -0.45 -0.62 1.85", "O 2.01 -2.01 -2.73", "O -0.42 -0.73 -2.72", "O 1.92 0.75 -2.75", "O 2.63 -3.37 -4.61", "O 2.78 1.97 -4.61"], "next_state_found": {"method": "HSE06", "higher_by_eV": {"HSE06": 0.01}, "net_spin_μB": 1, "structure": "One C lies 0.72 Å from a 6-fold site of Al, with 3 O at 1.27 to 1.30 Å. One Mg lies on a 6-fold site of Al, with 6 O at 1.93 to 2.11 Å. Those two atoms are 2.97 Å apart. Its largest moments, in μB, are 0.77 on O, 0.69 on O, -0.69 on O, -0.25 on O and 0.24 on O. With opposed moments it may be a broken-symmetry stand-in, in which case the true spin state and the gaps to other spins may differ."}}, {"method": "HSE06", "charge": 2, "stable_for_fermi_levels_eV": [0.08, 0.57], "net_spin_μB": 2, "structure": "One C lies 0.83 Å from a 6-fold site of Al, with 3 O at 1.28 to 1.29 Å. One Mg lies on a 6-fold site of Al, with 6 O at 1.94 to 2.25 Å. Those two atoms are 3.09 Å apart. Its largest moments, in μB, are 0.81 on O and 0.75 on O.", "energy_eV": {"HSE06": -1091.593}, "of_which_Kumagai_Oba_correction_eV": 0.561, "nearest_atoms": ["C -0.02 -1.39 0.67", "Mg 0.02 1.39 -0.67", "O -0.67 -0.29 0.66", "O 1.27 -1.37 0.69", "O -0.67 -2.51 0.69", "O 1.00 2.84 -1.50", "O -1.75 1.47 -1.48", "O 0.77 -0.10 -1.72", "O 1.46 1.39 0.76", "O -0.76 2.60 0.78", "O -1.63 -1.43 -1.69"], "next_state_found": {"method": "HSE06", "higher_by_eV": {"HSE06": 0.02}, "net_spin_μB": 2, "structure": "One C lies 0.77 Å from a 6-fold site of Al, with 3 O at 1.27 to 1.30 Å. One Mg lies on a 6-fold site of Al, with 6 O at 1.93 to 2.11 Å. Those two atoms are 2.96 Å apart. Its largest moments, in μB, are 0.76 on O and 0.74 on O."}}, {"method": "HSE06", "charge": 1, "stable_for_fermi_levels_eV": [0.57, 0.98], "net_spin_μB": 1, "structure": "One C lies 0.86 Å from a 6-fold site of Al, with 3 O at 1.28 to 1.29 Å. One Mg lies on a 6-fold site of Al, with 6 O at 1.94 to 2.27 Å. Those two atoms are 3.09 Å apart. Its largest moments, in μB, are 0.81 on O.", "energy_eV": {"HSE06": -1091.024}, "of_which_Kumagai_Oba_correction_eV": 0.121, "nearest_atoms": ["C -0.01 -1.38 0.69", "Mg 0.01 1.38 -0.69", "O -0.65 -0.27 0.72", "O -0.65 -2.50 0.72", "O 1.28 -1.37 0.68", "O -1.75 1.47 -1.50", "O 1.01 2.84 -1.51", "O 0.81 -0.08 -1.71", "O -0.76 2.59 0.77", "O 1.47 1.38 0.75"], "next_state_found": {"method": "HSE06", "higher_by_eV": {"HSE06": 0.02}, "net_spin_μB": 1, "structure": "One Mg lies on a 6-fold site of Al, with 6 O at 1.93 to 2.09 Å. One C lies 0.82 Å from a 6-fold site of Al, with 3 O at 1.27 to 1.30 Å. Those two atoms are 2.95 Å apart. Its largest moments, in μB, are 0.78 on O."}}, {"method": "HSE06", "charge": 0, "stable_for_fermi_levels_eV": [0.98, 5.2], "net_spin_μB": 0, "structure": "One C lies 0.85 Å from a 6-fold site of Al, with 3 O at 1.27 to 1.31 Å. One Mg lies on a 6-fold site of Al, with 6 O at 1.93 to 2.10 Å. Those two atoms are 2.93 Å apart.", "energy_eV": {"HSE06": -1090.04}, "of_which_Kumagai_Oba_correction_eV": 0, "nearest_atoms": ["C 1.23 -0.69 -0.39", "Mg -1.23 0.69 0.39", "O 0.63 0.42 -0.41", "O 0.57 -1.80 -0.35", "O 2.54 -0.72 -0.35", "O -2.20 2.14 -0.44", "O -1.94 -0.91 -0.45", "O -2.71 0.71 1.83", "O -0.42 1.97 1.80", "O -0.46 -0.63 1.83"], "next_state_found": {"method": "HSE06", "higher_by_eV": {"HSE06": 0.13}, "net_spin_μB": 0, "structure": "One C lies 0.86 Å from a 6-fold site of Al, with 3 O at 1.28 to 1.30 Å. One Mg lies on a 6-fold site of Al, with 6 O at 1.92 to 2.28 Å. Those two atoms are 3.13 Å apart."}}, {"method": "HSE06", "charge": -1, "stable_for_fermi_levels_eV": [5.2, 5.45], "net_spin_μB": 1, "structure": "One C lies 0.65 Å from a 6-fold site of Al, with 3 O at 1.37 to 1.40 Å. One Mg lies on a 6-fold site of Al, with 6 O at 1.94 to 2.10 Å. Those two atoms are 2.96 Å apart. Its largest moments, in μB, are 0.70 on C.", "energy_eV": {"HSE06": -1084.837}, "of_which_Kumagai_Oba_correction_eV": 0.194, "nearest_atoms": ["C 0.01 1.40 -0.49", "Mg -0.01 -1.40 0.49", "O 0.79 0.29 -0.27", "O -1.35 1.31 -0.21", "O 0.63 2.63 -0.22", "O -1.76 -1.25 -0.34", "O 0.74 -2.98 -0.33", "O 1.49 -1.37 1.92", "O -0.75 -2.71 1.93", "O -0.78 -0.11 1.96"], "next_state_found": {"method": "HSE06", "higher_by_eV": {"HSE06": 0.12}, "net_spin_μB": 1, "structure": "One C lies 0.65 Å from a 6-fold site of Al, with 3 O at 1.37 to 1.40 Å. One Mg lies on a 6-fold site of Al, with 6 O at 1.93 to 2.19 Å. Those two atoms are 3.21 Å apart. Its largest moments, in μB, are 0.70 on C."}}, {"method": "HSE06", "charge": -2, "stable_for_fermi_levels_eV": [5.45, 6.45], "net_spin_μB": 0, "structure": "One C lies between the sites, with 3 O at 1.43 to 1.50 Å and 1 Al at 2.09 Å. One Mg lies on a 6-fold site of Al, with 6 O at 1.94 to 2.09 Å. A 6-fold site of Al is empty, 1.41 Å from the C and 3.21 Å from the Mg. Those two atoms are 2.78 Å apart.", "energy_eV": {"HSE06": -1079.386}, "of_which_Kumagai_Oba_correction_eV": 0.686, "nearest_atoms": ["C 0.03 0.93 0.39", "Mg -0.02 -1.84 0.62", "O 0.82 -0.16 -0.10", "O -1.39 0.86 -0.07", "O 0.64 2.22 -0.05", "O -1.76 -1.69 -0.22", "O 0.75 -3.42 -0.21", "O 1.49 -1.81 2.04", "Al -0.01 0.91 2.48", "O -0.75 -3.18 2.06", "O -0.87 -0.65 2.13", "O -0.78 2.25 -2.48", "O -0.78 -0.43 -2.48", "O 1.54 0.93 -2.49", "O 1.81 1.03 2.08", "Al -0.01 0.91 -3.49", "O -0.99 2.43 2.08"], "next_state_found": {"method": "HSE06", "higher_by_eV": {"HSE06": 0.12}, "net_spin_μB": 0, "structure": "One C lies between the sites, with 3 O at 1.44 to 1.51 Å and 1 Al at 2.09 Å. One Mg lies on a 6-fold site of Al, with 6 O at 1.93 to 2.19 Å. A 6-fold site of Al is empty, 1.40 Å from the C and 3.58 Å from the Mg. Those two atoms are 2.90 Å apart."}}, {"method": "HSE06", "charge": -3, "stable_for_fermi_levels_eV": null, "net_spin_μB": 1, "structure": "One C lies 0.31 Å from a 4-fold site of O, with 1 O at 1.17 Å and 2 Al at 2.01 to 2.06 Å. One Mg lies on a 6-fold site of Al, with 6 O at 1.96 to 2.11 Å. One O lies between the sites, with 1 C at 1.17 Å, 6 O at 2.28 to 2.87 Å and 5 Al at 2.59 to 2.80 Å. A 6-fold site of Al is empty, 1.75 Å from the C, 4.73 Å from the Mg and 1.22 Å from the O. Its largest moments, in μB, are 0.37 on O and 0.35 on C.", "energy_eV": {"HSE06": -1072.856}, "of_which_Kumagai_Oba_correction_eV": 1.525}, {"method": "HSE06", "charge": -4, "stable_for_fermi_levels_eV": [6.45, 7.77], "net_spin_μB": 0, "structure": "One C lies on a 4-fold site of O, with 1 O at 1.26 Å and 2 Al at 1.94 to 1.97 Å. One Mg lies on a 6-fold site of Al, with 6 O at 1.94 to 2.13 Å. One O lies between the sites, with 1 C at 1.26 Å, 5 Al at 2.08 to 2.67 Å and 5 O at 2.18 to 2.64 Å. A 6-fold site of Al is empty, 1.84 Å from the C, 4.71 Å from the Mg and 1.64 Å from the O.", "energy_eV": {"HSE06": -1066.491}, "of_which_Kumagai_Oba_correction_eV": 2.734, "nearest_atoms": ["C 0.09 0.15 -0.12", "Mg 1.51 -2.47 0.45", "O -0.76 0.72 -0.86", "Al 1.73 0.29 -1.14", "O -0.24 -2.39 -0.40", "O 2.63 -1.09 -0.36", "Al -0.84 -1.06 1.13", "O 2.30 -4.10 -0.36", "O 0.23 3.12 -0.37", "O 0.81 -1.28 1.99", "Al -0.92 -1.19 -1.67", "O 0.71 1.58 1.96", "O 0.81 -3.83 1.90", "O -1.60 2.94 1.98", "O 3.07 -2.51 1.91", "O -2.78 1.79 -0.35", "O -1.65 0.25 2.02", "O -1.86 0.13 -2.65", "Al -0.84 1.59 2.97", "Al -3.19 0.28 -1.13", "Al -0.82 1.56 -3.20", "O 0.92 1.53 -2.54", "O -2.37 -1.15 -0.35"], "next_state_found": {"method": "HSE06", "higher_by_eV": {"HSE06": 0.04}, "net_spin_μB": 2, "structure": "One C lies on a 4-fold site of O, with 1 O at 1.23 Å and 3 Al at 1.94 to 2.02 Å. One Mg lies on a 6-fold site of Al, with 6 O at 1.93 to 2.12 Å. One O lies 0.84 Å from a 6-fold site of Al, with 1 C at 1.23 Å, 6 O at 2.26 to 2.78 Å and 4 Al at 2.65 to 2.88 Å. Its largest moments, in μB, are 0.79 on O, 0.69 on C, 0.10 on Al, 0.10 on Al and 0.10 on Al."}}, {"method": "HSE06", "charge": -5, "stable_for_fermi_levels_eV": [7.77, 7.89], "net_spin_μB": 1, "structure": "One C lies 0.33 Å from a 4-fold site of O, with 1 O at 1.41 Å, 3 Al at 1.86 to 2.19 Å and 1 Mg at 2.07 Å. One O lies between the sites, with 1 C at 1.41 Å, 2 Al at 1.91 to 1.96 Å, 1 Mg at 1.96 Å and 3 O at 2.11 to 2.44 Å. One Mg lies on a 6-fold site of Al, with 6 O at 1.96 to 2.16 Å and 1 C at 2.07 Å. A 6-fold site of Al is empty, 3.01 Å from the C, 4.22 Å from the O and 4.84 Å from the Mg. Its largest moments, in μB, are 0.64 on C and 0.14 on O.", "energy_eV": {"HSE06": -1058.718}, "of_which_Kumagai_Oba_correction_eV": 4.126, "nearest_atoms": ["C 0.17 0.12 -0.14", "O -0.73 0.68 -1.06", "Mg -0.96 1.68 0.61", "Al 1.77 0.24 -1.07", "Al -0.92 -1.16 -1.56", "Al -0.80 1.46 -2.87", "Al -0.66 -1.17 1.10", "O -2.75 1.80 -0.26", "O -1.66 2.95 1.99", "O 2.29 -4.10 -0.31", "O 0.16 3.11 -0.26", "O 2.67 -1.05 -0.32", "O -1.61 0.34 2.03", "O -0.34 -2.37 -0.30", "O -2.01 0.12 -2.65", "O 0.75 -3.81 2.06", "O 3.08 -2.50 2.06", "O 0.78 -1.16 2.12", "O 0.65 1.71 2.05", "O 0.98 1.60 -2.51", "Al 1.54 -2.48 3.07", "O -2.44 -1.07 -0.32", "Al 1.52 -5.02 1.06", "Al -3.29 0.27 -1.15"], "next_state_found": {"method": "HSE06", "higher_by_eV": {"HSE06": 0.1}, "net_spin_μB": 1, "structure": "One O lies between the sites, with 1 C at 1.39 Å, 2 Al at 1.81 to 1.84 Å and 2 O at 2.19 to 2.30 Å. One Mg lies on a 6-fold site of Al, with 6 O at 1.96 to 2.10 Å. One C lies on a 4-fold site of O, with 1 O at 1.39 Å and 3 Al at 1.87 to 2.01 Å. A 6-fold site of Al is empty, 2.02 Å from the O, 3.50 Å from the Mg and 2.11 Å from the C. Of the host's other atoms, these have drawn apart: O–Al from 1.97 to 2.58 Å and Al–O from 1.97 to 2.60 Å. Its largest moments, in μB, are 0.62 on C and 0.17 on O."}}, {"method": "HSE06", "charge": -6, "stable_for_fermi_levels_eV": [7.89, 8.11], "net_spin_μB": 0, "structure": "One O lies between the sites, with 1 C at 1.52 Å, 3 Al at 1.81 to 1.91 Å and 2 O at 2.13 to 2.29 Å. One Mg lies on a 6-fold site of Al, with 6 O at 1.96 to 2.11 Å. One C lies 0.31 Å from a 4-fold site of O, with 1 O at 1.52 Å and 3 Al at 1.84 to 1.90 Å. A 6-fold site of Al is empty, 1.85 Å from the O, 3.50 Å from the Mg and 2.23 Å from the C. Of the host's other atoms, these have drawn together: Al–Al from 3.50 to 2.80 Å. Of the host's other atoms, these have drawn apart: Al–O from 1.97 to 2.64 Å and O–Al from 1.86 to 2.44 Å.", "energy_eV": {"HSE06": -1050.832}, "of_which_Kumagai_Oba_correction_eV": 6.035, "nearest_atoms": ["O 1.59 0.63 -0.53", "Mg -2.31 -1.62 2.16", "C 0.68 1.24 -1.59", "Al 2.12 1.09 1.15", "Al -0.08 2.52 -0.50", "Al 2.43 1.10 -2.18", "Al -0.04 -0.25 -2.52", "Al 1.99 -1.24 -0.41", "O -1.35 -3.09 3.03", "O -0.91 -1.75 0.78", "O -1.57 -0.01 3.00", "O -4.09 -1.73 3.00", "O -0.74 1.47 0.88", "O -3.08 -0.28 0.74", "O -3.16 -2.92 0.73", "O 1.77 -0.59 1.21", "O 0.74 -1.62 -1.54", "O -1.64 -0.33 -1.58", "O 3.46 -0.35 -1.42", "O 1.45 2.71 0.86"]}], "search": {"charges_tried": [-8, -7, -6, -5, -4, -3, -2, -1, 0, 1, 2, 3, 4], "r2SCAN_relaxations_in_the_small_cell": 846, "r2SCAN_relaxations_in_the_main_cell": 94, "HSE06_relaxations": 51}, "host_crystal": {"lattice": "relaxed in r²SCAN", "primitive_cell_Å": ["-4.7587 0.0000 0.0000", "2.3794 -4.1212 0.0000", "-2.3794 1.3737 4.3315"], "atoms_Å": ["Al -4.7587 0.0000 1.9243", "Al 0.0000 -2.7474 2.4072", "Al -2.3794 -1.3737 0.2415", "Al -2.3794 -1.3737 4.0901", "O -3.3008 0.0000 3.2487", "O -1.4579 -2.7474 1.0829", "O -3.1083 -2.8586 3.2487", "O -1.6504 0.1112 1.0829", "O -0.7289 -1.2626 3.2487", "O -4.0298 -1.4849 1.0829"], "static_permittivity_in_r2SCAN_xx_yy_zz": [9.3, 9.3, 11.3], "supercells": {"small": {"atoms": 80, "nearest_image_Å": 9.5}, "main": {"atoms": 190, "nearest_image_Å": 12.7, "matrix": [[-2, -3, -1], [0, 2, -1], [3, 0, -1]], "k_point": [0.23, -0.23, -0.25]}, "large": {"atoms": 380, "nearest_image_Å": 16.1}}}, "notes_on_the_results": {"notes_with_values_in_HSE06_unless_they_name_another_method": ["C_Al–Mg_Al(+3) has another spin within 0.1 eV, so its spin is undecided.", "C_Al–Mg_Al(-4) has rearranged so that its parts' sites are 4.76 Å apart, against 2.65 Å for the nearest such sites, so its binding and levels aren't those of a plain pair on nearest sites. One on neighbouring sites was 0.94 eV higher.", "C_Al–Mg_Al(-4) has another spin within 0.1 eV, so its spin is undecided.", "C_Al–Mg_Al(-4) has more of the host's atoms off their sites than at 0, so its further carriers may be held by the rearranged host as much as by the defect.", "C_Al–Mg_Al(-4) has a charge correction of 2.7 eV, so its energy is less sure.", "C_Al–Mg_Al(-5) has rearranged so that its parts' sites are 4.76 Å apart, against 2.65 Å for the nearest such sites, so its binding and levels aren't those of a plain pair on nearest sites. One on neighbouring sites was 0.10 eV higher.", "C_Al–Mg_Al(-5) has more of the host's atoms off their sites than at 0, so its further carriers may be held by the rearranged host as much as by the defect.", "C_Al–Mg_Al(-5) has more electrons than such parts usually hold, near the conduction band, so some may be the host's own.", "C_Al–Mg_Al(-5) has a charge correction of 4.1 eV, so its energy is less sure.", "C_Al–Mg_Al(-5) fits a point charge poorly, so its correction may be off by 0.3 eV, by a rough estimate.", "C_Al–Mg_Al(-6) is metastable: in r²SCAN the same atoms are 0.70 eV lower as another defect, which isn't counted and wasn't itself searched. There: One O lies between the sites, with 1 C at 1.55 Å, 2 Al at 1.83 to 1.85 Å, 1 Mg at 2.13 Å and 2 O at 2.15 to 2.26 Å. One C lies on a 4-fold site of O, with 1 O at 1.55 Å, 3 Al at 1.84 to 1.92 Å and 1 Mg at 2.14 Å. One Mg lies on a 6-fold site of Al, with 6 O at 1.99 to 2.13 Å and 1 C at 2.14 Å. A 6-fold site of Al is empty, 4.54 Å from the O, 3.20 Å from the C and 5.08 Å from the Mg.", "C_Al–Mg_Al(-6) has rearranged so that the C lies 0.31 Å from a site of O, so its binding and levels aren't those of a plain pair on nearest sites.", "C_Al–Mg_Al(-6) has more of the host's atoms off their sites than at 0, so its further carriers may be held by the rearranged host as much as by the defect.", "C_Al–Mg_Al(-6) has more electrons than such parts usually hold, near the conduction band, so some may be the host's own.", "C_Al–Mg_Al(-6) has a charge correction of 6.0 eV, so its energy is less sure.", "C_Al–Mg_Al(-6) fits a point charge poorly, so its correction may be off by 0.2 eV, by a rough estimate.", "C_Al–Mg_Al(-6) has a state in which atoms of the host have left their sites, which isn't counted, whether the host or a guest holds the further electrons. It would lie under the more positive charges for a Fermi level above 7.29 eV. The state that is given lies 1.08 eV above it.", "C_Al–Mg_Al(-5) has a state in which atoms of the host have left their sites, which isn't counted, whether the host or a guest holds the further electrons. It would lie under the more positive charges for a Fermi level above 6.52 eV. The state that is given lies 1.26 eV above it.", "C_Al(-3) has another spin within 0.1 eV, so its spin is undecided.", "C_Al(-3) has more of the host's atoms off their sites than at +1, so its further carriers may be held by the rearranged host as much as by the defect.", "C_Al(-5) has a state in which atoms of the host have left their sites, which isn't counted, whether the host or a guest holds the further electrons. It would lie under the more positive charges for a Fermi level above 6.60 eV.", "C_Al(-4) has a state in which atoms of the host have left their sites, which isn't counted, whether the host or a guest holds the further electrons. It would lie under the more positive charges for a Fermi level above 6.11 eV."]}, "run_times": ["search of many r²SCAN relaxations, four at a time, in the small cell, 16 runs (80 atoms): 470 to 1,755 s each on 16 vCPUs (AMD EPYC, Intel Xeon).", "r²SCAN relaxation, in the main cell, 96 runs: 32 to 258 s each on 8 vCPUs (AMD EPYC, Intel Xeon).", "HSE06 band edges, in the primitive cell (10 atoms): 9 s on 32 vCPUs (AMD EPYC).", "r²SCAN band edges, in the primitive cell, 2 runs (10 atoms): 8 to 29 s each on 32 vCPUs (AMD EPYC).", "HSE06 relaxation, in the main cell, 52 runs: 5 to 19 s each on one H100.", "r²SCAN relaxation, in the large cell: 32 s on 32 vCPUs (AMD EPYC).", "r²SCAN relaxation, in the large cell, 9 runs: 6 to 10 s each on one H100.", "PBE0 relaxation, in the main cell, 10 runs: 5 to 8 s each on one H100.", "PBE0 band edges, in the primitive cell (10 atoms): 10 s on 32 vCPUs (AMD EPYC)."]}